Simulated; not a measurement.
{"formula": "InVO4", "space_group": "C2/m", "property": "orbital make-up of the electronic states", "method": {"name": "r²SCAN, with Löwdin's projections of the states", "program": "our DFT code", "known_error": "In our tests on 61 crystals, our DFT code and VASP agreed within 0.05 eV on a centre and 1 point on a share nine times in ten, but another choice of orbitals often changes a share by 10 to 60% of itself, and typically moves a centre by 0.1 eV, or by 0.3 for an early metal's d and 0.7 for a metal's p."}, "notes": ["Our DFT code projects the states on free atoms' orbitals, made orthogonal by Löwdin's method, and our own script averages over energy, so counts and shares are approximate.", "A shell's centre is the mean energy of the middle 80% of its filled states, over all its element's atoms, and its marks are the means around their 10% and 90% points. Its count includes its share of the bonds, so a formally empty shell has one too.", "What a shell has below the lowest energy that is counted, as in the 2s bands of N, O and F, is left out, so its count can be short.", "Energies are from the valence-band top, and states are counted down to −12 eV, or −17 for In 5s. A shell may have gaps between its marks, so its centre is a mean and needn't be a level. Weight in a distant band can pull a mark far out, and the centre too.", "The shares of the highest filled and the lowest empty state are means over any states that are degenerate with them. Those within 0.3 eV can differ, since a flatter band nearby can outweigh that state.", "The rest of the states lies in shells that aren't named, such as most elements' outer s, or in no orbital, as between the atoms. Most metals' empty p shells aren't projected on, so their neighbours' counts and shares take in part of that weight.", "These states are calculated without spin–orbit coupling, which would split In 5p.", "The remaining notes are on the crystal's structure and ground state.", "A crystal with this formula and space group has been made, but this one began from another, predicted structure, and needn't have the same arrangement of atoms.", "In our tests on thirteen oxides of pentavalent V, the gap in r²SCAN was from 13% narrower than the measured one to 30% wider, and more often wider."], "values": {"filled_shells": {"In 5s": {"electrons_per_atom": 0.5, "centre_eV": -5.37, "lower_mark_eV": -6.2, "upper_mark_eV": -2.5}, "In 5p": {"electrons_per_atom": 0.6, "centre_eV": -3.69, "lower_mark_eV": -5.0, "upper_mark_eV": -1.5}, "V 3d": {"electrons_per_atom": 2.9, "centre_eV": -3.58, "lower_mark_eV": -5.0, "upper_mark_eV": -2.0}, "O 2p": {"electrons_per_atom": 4.8, "centre_eV": -2.57, "lower_mark_eV": -4.8, "upper_mark_eV": -0.6}}, "shares_within_0.3_eV_of_the_valence_band_top_percent": {"O 2p": 97, "V 3d": 1, "the rest": 2}, "shares_within_0.3_eV_of_the_conduction_band_bottom_percent": {"V 3d": 75, "O 2p": 19, "In 5s": 1, "In 5p": 1, "the rest": 3}, "shares_of_the_highest_filled_state_percent": {"O 2p": 97, "V 3d": 1, "the rest": 2}, "shares_of_the_lowest_empty_state_percent": {"V 3d": 79, "O 2p": 14, "In 5s": 3, "In 5p": 1, "the rest": 4}}, "structure": {"cell": {"a": 12.863, "b": 3.71, "c": 6.873, "beta": 106.64}, "sites": [["In", "4i", 0.1948, 0, 0.2923], ["V", "4i", 0.0944, 0, 0.7224], ["O", "4i", 0.0439, 0, 0.3523], ["O", "4i", 0.1299, 0, -0.0266], ["O", "4i", 0.2397, 0, 0.6473], ["O", "4i", 0.3824, 0, 0.3101]], "relaxed_in": "r²SCAN", "starting_structure": "a guess, made by putting other elements into a known structure and scaling its cell"}, "ground_state": {"method": "r²SCAN", "program": "our DFT code", "energy_above_hull_meV_per_atom": 112, "magnetic_order": "none"}, "notes_on_the_results": {"notes": ["The remaining notes are on the crystal's structure and ground state.", "The crystal lies 112 meV per atom above another structure of this formula, a measured one (COD 2106117) in space group Cmcm."]}, "run_times": {"this_property": ["Our DFT code, r²SCAN single point with density of states (12 atoms, 196 k-points, 2,304-point k-mesh for the density of states): 33 s on 16 vCPUs (AMD EPYC)."]}}